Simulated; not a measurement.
{"formula": "TlIr(SO4)2", "space_group": "P-3", "property": "Bader charges", "method": {"name": "r²SCAN, with Bader's analysis of the density", "program": "our DFT code", "known_error": "In our tests on over 100 crystals, our DFT code's and VASP's mean charges of an element differed by 0.01 e in the median, and by about 0.3 e at most, in perchlorates, where our DFT code's match a calculation with all the electrons."}, "notes": ["Sites are numbered by element in the order of the structure's list, and are given only where an element's atoms differ by 0.05 e or more.", "A Bader charge is not an oxidation state: in a salt it's usually smaller, and in an alloy it also counts how the atoms share the space.", "Our own script averages the atoms' charges, and gives any maximum of the density on a bond between two like atoms of a non-metal or metalloid to those atoms.", "The values leave out spin–orbit coupling.", "The remaining notes are on the crystal's structure and ground state.", "In our tests on compounds of Rh, Ir, Pd, Pt or Au with oxygen or a halogen, the gap in r²SCAN was typically 30 to 50% narrower than HSE06's, which may itself be too wide."], "values": {"mean_charges_e": {"Tl": 0.89, "Ir": 1.67, "S": 4.05, "O": -1.33}, "charges_of_unlike_sites_e": {"O1": -1.4, "O2": -1.31}, "mean_basin_volumes_Å3": {"Tl": 30.2, "Ir": 13.3, "S": 3.6, "O": 14.2}}, "structure": {"cell": {"a": 4.744, "c": 8.579}, "sites": [["Tl", "1a", 0, 0, 0], ["Ir", "1b", 0, 0, 0.5], ["S", "2d", "1/3", "2/3", 0.2972], ["O", "2d", "1/3", "2/3", 0.1274], ["O", "6g", 0.0449, 0.3598, 0.3535]], "relaxed_in": "r²SCAN", "starting_structure": "a calculated one from the Open Quantum Materials Database"}, "ground_state": {"method": "r²SCAN", "program": "our DFT code", "energy_above_hull_meV_per_atom": 0, "magnetic_order": "none"}, "run_times": {"this_property": ["Our DFT code, r²SCAN single point with Bader charges (12 atoms, 288 k-points): 32 s on 4 vCPUs (Intel Xeon)."]}}